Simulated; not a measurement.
{"formula": "C13H20ClN3O2", "space_group": "P-1", "property": "refractive index and optical absorption", "method": {"name": "r²SCAN+rVV10 by independent particles, moved to HSE06's gap, without excitons, local fields, phonons or spin–orbit coupling", "program": "dft", "known_error": "In our tests on three crystals of molecules or rare-gas atoms the refractive index was 6 to 9% too high, partly because their relaxed cells are denser than the measured ones."}, "notes": ["Local fields, which are strong in a molecule or a molecular ion, would lower the index most along its bonds, and can halve the birefringence, though they hardly changed a carbonate's.", "The onsets rest on HSE06's gap, which is too narrow in such crystals, and leave out excitons, which lower a real edge and so take back much of that error, or reverse it. In our two tests, that gap lay 0.3 and 0.4 eV above the measured edge of absorption.", "Coordinates of k are in the reciprocal axes of the conventional cell.", "The remaining notes are on the crystal's structure and ground state.", "In a crystal of molecules, the gap in r²SCAN+rVV10 was typically 35 to 45% narrower than by G₀W₀ in our tests."], "caution": "The crystal's structure or ground state is in some doubt; see the notes after the results.", "values": {"refractive_index_at_long_wavelengths": 1.73, "electronic_permittivity": 3.0, "refractive_index_at_589_nm": 1.78, "refractive_index_at_589_nm_by_polarisation": {"at 41° from b": 1.54, "at 54° from b": 1.81, "at 38° from a": 1.96}, "birefringence_at_long_wavelengths": 0.348, "birefringence_at_589_nm": 0.417, "abbe_number": 19, "onset_of_direct_absorption_at_1_per_μm_eV": 4.0, "onset_above_band_gap_eV": 0.03, "onset_of_direct_absorption_at_10_per_μm_eV": 4.0, "direct_absorption_at_589_nm_per_μm": 0, "efficiency_of_an_ideal_solar_cell_0.5_μm_thick_by_direct_absorption_percent": 0.0}, "structure": {"cell": {"a": 7.329, "b": 8.346, "c": 11.434, "alpha": 89.01, "beta": 83.48, "gamma": 77.98}, "sites": [["C", "2i", -0.0226, 0.0061, 0.2088], ["C", "2i", 0.0428, 0.8721, 0.8777], ["C", "2i", 0.175, 0.0177, 0.716], ["C", "2i", 0.1661, 0.7674, 0.4504], ["C", "2i", 0.1291, 0.1504, 0.0496], ["C", "2i", 0.1774, 0.575, 0.6236], ["C", "2i", 0.2225, 0.7784, 0.888], ["C", "2i", 0.2423, 0.3054, 0.882], ["C", "2i", 0.2872, 0.6351, 0.5169], ["C", "2i", 0.2994, 0.4502, 0.6958], ["C", "2i", 0.3531, 0.9205, 0.7253], ["C", "2i", 0.3771, 0.8019, 0.8132], ["C", "2i", 0.3272, 0.1549, 0.3538], ["H", "2i", 0.0292, 0.6902, 0.0615], ["H", "2i", 0.0564, 0.7188, 0.4147], ["H", "2i", 0.0394, 0.4434, 0.7992], ["H", "2i", 0.0644, 0.5216, 0.5957], ["H", "2i", 0.0998, 0.8712, 0.5082], ["H", "2i", 0.1092, 0.6795, 0.6806], ["H", "2i", 0.1607, 0.1109, 0.6487], ["H", "2i", 0.1147, 0.9293, 0.2148], ["H", "2i", 0.2491, 0.8116, 0.3763], ["H", "2i", 0.247, 0.6839, 0.9542], ["H", "2i", 0.2399, 0.1152, 0.4273], ["H", "2i", 0.3499, 0.5327, 0.4569], ["H", "2i", 0.2705, 0.1414, 0.2712], ["H", "2i", 0.3619, 0.338, 0.6447], ["H", "2i", 0.3341, 0.2833, 0.3653], ["H", "2i", 0.4034, 0.6826, 0.5455], ["H", "2i", 0.4148, 0.5005, 0.7227], ["H", "2i", 0.4533, 0.1624, 0.9542], ["H", "2i", 0.5136, 0.7264, 0.8234], ["H", "2i", 0.5228, 0.3002, 0.8488], ["O", "2i", 0.2861, 0.0751, 0.0677], ["O", "2i", 0.4916, 0.9495, 0.6452], ["N", "2i", 0.1038, 0.2625, 0.9592], ["N", "2i", 0.1827, 0.4104, 0.7993], ["N", "2i", 0.4214, 0.2441, 0.889], ["Cl", "2i", 0.2522, 0.5495, 0.1655]], "relaxed_in": "r²SCAN+rVV10", "starting_structure": "a measured one from the Crystallography Open Database"}, "ground_state": {"method": "r²SCAN+rVV10", "program": "dft", "energy_above_hull_meV_per_atom": 139, "magnetic_order": "none"}, "notes_on_the_results": {"notes": ["Every transition is moved up by 0.76 eV, which makes the least direct gap 4.00 eV, as in HSE06. The band gap in HSE06 is 3.97 eV, and without phonons nothing is absorbed between the two.", "The transition across r²SCAN+rVV10's least direct gap, at the zone-boundary point k = (0, 0.5, −0.5), is allowed: its Kane energy 2|p|²/m is 1.57 eV, as a mean over polarisations.", "Some polarisation reaches 1 per μm at 4.00 eV, and at 4.77 eV all of them do, a spread of 0.77 eV. The first polarisation lies at 36° from a and the last at 46° from c, 88° apart. In between, the strongest absorption falls back to 0.32 per μm, at 4.36 eV.", "Up to 11 eV, the mean ε₂, smoothed by 0.1 eV, has 6 peaks, of which the lowest in energy and the most prominent are 3.5 at 4.1 eV, 2.8 at 4.6 eV, 2.2 at 5.4 eV and 1.8 at 6.0 eV.", "The remaining notes are on the crystal's structure and ground state.", "The crystal's relaxation moved far from the starting structure.", "Its volume ends 8% smaller and its cell's c ends 7% shorter than in the measured structure from which it began. The calculation leaves out thermal and zero-point expansion."]}, "run_times": {"this_property": ["HSE06 single point with band energies (78 atoms, 12 k-points, bands at 6 k-points): 45 s on 32 vCPUs (Intel Xeon).", "r²SCAN+rVV10 single point with independent-particle optics (78 atoms, 30 k-points, 280 bands, k·p interpolation between the k-points): 79 s on 16 vCPUs (Intel Xeon).", "r²SCAN+rVV10 single point with independent-particle optics (78 atoms, 30 k-points, 1 k-point for the optics, 105 empty bands): 43 s on 16 vCPUs (Intel Xeon).", "Together these used 57 vCPU-minutes."]}}